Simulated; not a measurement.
{"formula": "AlSbI6", "space_group": "C2/m", "property": "band gap", "method": {"name": "HSE06, without phonons or spin–orbit coupling, but for the values that name the coupling", "program": "dft", "known_error": ""}, "notes": ["The change that spin–orbit coupling makes to the gap is from HSE06 made self-consistent with it.", "Coordinates of k are in the reciprocal axes of the conventional cell."], "values": {"band_gap_eV": 2.68, "gap_type": "direct", "valence_top_at": "zone-boundary point k = (1, 0, −0.5)", "conduction_bottom_at": "zone-boundary point k = (1, 0, −0.5)", "least_direct_gap_eV": 2.68, "band_gap_with_spin_orbit_eV": 2.46, "gap_type_with_spin_orbit": "indirect", "least_direct_gap_with_spin_orbit_eV": 2.51}, "structure": {"cell": {"a": 15.704, "b": 13.087, "c": 7.286, "beta": 115.61}, "sites": [["Al", "4i", 0.2034, 0, 0.369], ["Sb", "4g", 0, 0.199, 0], ["I", "4i", 0.1473, 0, 0.9805], ["I", "4i", 0.378, 0, 0.5551], ["I", "8j", 0.1165, 0.3339, 0.9314], ["I", "8j", 0.1307, 0.1593, 0.4605]], "relaxed_in": "r²SCAN+rVV10", "starting_structure": "a measured one from the Crystallography Open Database"}, "ground_state": {"method": "r²SCAN+rVV10", "program": "dft", "energy_above_hull_meV_per_atom": 5, "band_gap_eV": 2.22, "band_gap_with_spin_orbit_eV": 1.99, "magnetic_order": "none"}, "run_times": {"this_property": ["HSE06 single point with band energies (16 atoms, 18 k-points, bands at 6 k-points): 36 s on 32 vCPUs (Intel Xeon).", "HSE06 single point with band energies (16 atoms, 9 k-points, bands at 1 k-point): 18 s on 16 vCPUs (Intel Xeon).", "HSE06+SOC single point with band energies (16 atoms, 9 k-points, bands at 1 k-point): 73 s on 32 vCPUs (Intel Xeon).", "Together these used 63 vCPU-minutes."]}}